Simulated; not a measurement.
{"material": "amorphous Al₀.₅Ga₀.₅O₁.₀₉N₀.₂₇ on 4H-SiC", "family": "amorphous insulators on GaN and silicon carbide", "design": {"channel": "4H-SiC", "host": "Al", "guest": "Ga", "share": 0.5, "nitrogen": 0.2}, "what": "one periodic stack of amorphous Al₀.₅Ga₀.₅O₁.₀₉N₀.₂₇ and 4H-SiC(0001), with two interfaces", "formula": "Al25Ga25C120H24N16O63Si120", "method": "Quenched from the melt with the learned potential PET-MAD, and partly relaxed in r²SCAN with the channel's inner planes held. The barriers use this stack's line-up, HSE06 edges for the channel, and dielectric-dependent PBE0 edges for the vibrating glass. The channel is two mirrored halves, whose backs are capped with hydrogen and face each other across a gap.", "check_against_measurements": {"summary": "Barriers for holes were compared with 18 photoemission values from three groups, mostly of simple oxides on GaN. A change of insulator within one group's values was 0.63 eV off, against 1.03 eV for predicting no change, but among the metal oxides alone it was hardly better than predicting no change. Barriers for electrons failed the same check (1.6 eV off, no better than no change), and oxynitrides, the interface's own dipole and the other properties are unchecked.", "properties": {"barrier for holes": {"bar": "missed, with an error in a change of 0.63 eV, where 0.5 was allowed and predicting no change gives 1.03", "least_change_taken_as_resolved": "0.65 eV"}}, "failed": {"barrier for electrons": "an error in a change of 1.63 eV, against a bar of 0.50 and 1.60 for predicting no change"}}, "known_limit": "Against 12 measured cases on GaN and SiC, ten of this method's conduction edges were within about 0.8 eV, as often high as low. MgO's was about 3 eV too low, and that of an oxide of Al and Ti 1.5 eV too high. So a change in the barrier for electrons between insulators was no better than predicting none.", "caveats": ["By our own rule, a cell is partly crystallised if its cations' strongest Bragg peak is over half a perfect crystal's. Glassy ones have 0.15 to 0.4 of it, and some lie between.", "The hybrid's gaps of these glasses can miss those of real films by about 2 eV either way. Silica's is 9.9 eV against a measured 8.9 (Afanas'ev and Stesmans, 2000), and MgO's barriers on GaN are 2.3 eV for holes and 0.1 for electrons, against a measured 1.2 and 2.8 (Supardan and colleagues, 2019)."], "against_photoemission": "This very pair wasn't compared. In the check's Al₂O₃ on 4H-SiC, the insulator's conduction edge over the channel's valence edge is 0.82 eV below one group's measured value, and the barrier for holes is 0.71 eV above one group's measured value. In the check's Al₂Hf₂O₇ on 4H-SiC, the insulator's conduction edge over the channel's valence edge is 0.24 eV below one group's measured value, and the barrier for holes is 1.01 eV above one group's measured value. Nitrogen moves the valence edge, and this design may miss by another amount.", "quench_ps": 13.8, "partly_crystallised": false, "strongest_bragg_peak_of_the_cations": 0.224, "barriers_ev": {"electrons": -0.718, "holes": 2.442}, "r2scan_gap_at_one_k_point_ev": 1.957, "largest_force_left_ev_angstrom": 0.044, "structure_from_learned_potential": {"lattice_angstrom": [[9.228, 5.328, 0.0], [-9.228, 5.328, 0.0], [0.0, 0.0, 45.123]], "sites_fractional": [["Si", 0.0037, 0.503, 0.6083], ["Si", 0.1728, 0.8383, 0.6075], ["Si", 0.0082, 0.0051, 0.6067], ["Si", 0.1682, 0.3376, 0.6059], ["Si", 0.3382, 0.6703, 0.6084], ["Si", 0.3368, 0.17, 0.6078], ["Si", 0.5037, 0.5017, 0.6075], ["Si", 0.6687, 0.8362, 0.6085], ["Si", 0.5028, 0.0026, 0.6071], ["Si", 0.6708, 0.3343, 0.6085], ["Si", 0.8375, 0.6703, 0.608], ["Si", 0.8368, 0.1664, 0.6063], ["C", 0.1708, 0.6694, 0.5942], ["C", 0.3376, 0.0042, 0.5933], ["C", 0.171, 0.1714, 0.5929], ["C", 0.3362, 0.5029, 0.5937], ["C", 0.5037, 0.8358, 0.5937], ["C", 0.5044, 0.3353, 0.594], ["C", 0.6697, 0.6706, 0.5941], ["C", 0.8368, 0.999, 0.5938], ["C", 0.6702, 0.1682, 0.5931], ["C", 0.8364, 0.5025, 0.5943], ["C", 0.0048, 0.8369, 0.5937], ["C", 0.0015, 0.3356, 0.5928], ["Si", 0.1673, 0.667, 0.5521], ["Si", 0.3342, 0.0008, 0.5517], ["Si", 0.1674, 0.1674, 0.5513], ["Si", 0.3337, 0.5006, 0.5517], ["Si", 0.5007, 0.8336, 0.5518], ["Si", 0.5009, 0.3335, 0.552], ["Si", 0.6671, 0.6676, 0.552], ["Si", 0.8334, 0.9992, 0.5517], ["Si", 0.667, 0.1671, 0.5516], ["Si", 0.8337, 0.5002, 0.5522], ["Si", 0.0007, 0.8338, 0.5518], ["Si", 0.9999, 0.3339, 0.5514], ["C", 0.1667, 0.5, 0.5377], ["C", 0.3333, 0.8333, 0.5377], ["C", 0.1667, 1.0, 0.5377], ["C", 0.3333, 0.3333, 0.5377], ["C", 0.5, 0.6667, 0.5377], ["C", 0.5, 0.1667, 0.5377], ["C", 0.6667, 0.5, 0.5377], ["C", 0.8333, 0.8333, 0.5377], ["C", 0.6667, 1.0, 0.5377], ["C", 0.8333, 0.3333, 0.5377], ["C", 0.0, 0.6667, 0.5377], ["C", 0.0, 0.1667, 0.5377], ["Si", 0.1667, 0.5, 0.4957], ["Si", 0.3333, 0.8333, 0.4957], ["Si", 0.1667, 1.0, 0.4957], ["Si", 0.3333, 0.3333, 0.4957], ["Si", 0.5, 0.6667, 0.4957], ["Si", 0.5, 0.1667, 0.4957], ["Si", 0.6667, 0.5, 0.4957], ["Si", 0.8333, 0.8333, 0.4957], ["Si", 0.6667, 1.0, 0.4957], ["Si", 0.8333, 0.3333, 0.4957], ["Si", 0.0, 0.6667, 0.4957], ["Si", 0.0, 0.1667, 0.4957], ["C", 0.1667, 0.6667, 0.4817], ["C", 0.3333, 0.0, 0.4817], ["C", 0.1667, 0.1667, 0.4817], ["C", 0.3333, 0.5, 0.4817], ["C", 0.5, 0.8333, 0.4817], ["C", 0.5, 0.3333, 0.4817], ["C", 0.6667, 0.6667, 0.4817], ["C", 0.8333, 0.0, 0.4817], ["C", 0.6667, 0.1667, 0.4817], ["C", 0.8333, 0.5, 0.4817], ["C", 0.0, 0.8333, 0.4817], ["C", 0.0, 0.3333, 0.4817], ["Si", 0.1667, 0.6667, 0.4399], ["Si", 0.3333, 0.0, 0.4399], ["Si", 0.1667, 0.1667, 0.4399], ["Si", 0.3333, 0.5, 0.4399], ["Si", 0.5, 0.8333, 0.4399], ["Si", 0.5, 0.3333, 0.4399], ["Si", 0.6667, 0.6667, 0.4399], ["Si", 0.8333, 0.0, 0.4399], ["Si", 0.6667, 0.1667, 0.4399], ["Si", 0.8333, 0.5, 0.4399], ["Si", 0.0, 0.8333, 0.4399], ["Si", 0.0, 0.3333, 0.4399], ["C", 1.0, 0.5, 0.4261], ["C", 0.1667, 0.8333, 0.4261], ["C", 0.0, 0.0, 0.4261], ["C", 0.1667, 0.3333, 0.4261], ["C", 0.3333, 0.6667, 0.4261], ["C", 0.3333, 0.1667, 0.4261], ["C", 0.5, 0.5, 0.4261], ["C", 0.6667, 0.8333, 0.4261], ["C", 0.5, 1.0, 0.4261], ["C", 0.6667, 0.3333, 0.4261], ["C", 0.8333, 0.6667, 0.4261], ["C", 0.8333, 0.1667, 0.4261], ["Si", 1.0, 0.5, 0.3841], ["Si", 0.1667, 0.8333, 0.3841], ["Si", 0.0, 0.0, 0.3841], ["Si", 0.1667, 0.3333, 0.3841], ["Si", 0.3333, 0.6667, 0.3841], ["Si", 0.3333, 0.1667, 0.3841], ["Si", 0.5, 0.5, 0.3841], ["Si", 0.6667, 0.8333, 0.3841], ["Si", 0.5, 1.0, 0.3841], ["Si", 0.6667, 0.3333, 0.3841], ["Si", 0.8333, 0.6667, 0.3841], ["Si", 0.8333, 0.1667, 0.3841], ["C", 0.1667, 0.6667, 0.3701], ["C", 0.3333, 0.0, 0.3701], ["C", 0.1667, 0.1667, 0.3701], ["C", 0.3333, 0.5, 0.3701], ["C", 0.5, 0.8333, 0.3701], ["C", 0.5, 0.3333, 0.3701], ["C", 0.6667, 0.6667, 0.3701], ["C", 0.8333, 0.0, 0.3701], ["C", 0.6667, 0.1667, 0.3701], ["C", 0.8333, 0.5, 0.3701], ["C", 0.0, 0.8333, 0.3701], ["C", 0.0, 0.3333, 0.3701], ["H", 0.1667, 0.6667, 0.3464], ["H", 0.3333, 0.0, 0.3464], ["H", 0.1667, 0.1667, 0.3464], ["H", 0.3333, 0.5, 0.3464], ["H", 0.5, 0.8333, 0.3464], ["H", 0.5, 0.3333, 0.3464], ["H", 0.6667, 0.6667, 0.3464], ["H", 0.8333, 0.0, 0.3464], ["H", 0.6667, 0.1667, 0.3464], ["H", 0.8333, 0.5, 0.3464], ["H", 0.0, 0.8333, 0.3464], ["H", 0.0, 0.3333, 0.3464], ["Si", 0.0039, 0.5053, 0.0003], ["Si", 0.1706, 0.8399, 0.0003], ["Si", 0.996, 0.0049, 0.9995], ["Si", 0.1643, 0.3352, 0.0006], ["Si", 0.3321, 0.6688, 0.9988], ["Si", 0.3327, 0.1682, 0.0005], ["Si", 0.501, 0.5037, 0.0017], ["Si", 0.665, 0.8341, 0.9984], ["Si", 0.4999, 0.009, 0.9996], ["Si", 0.6682, 0.339, 0.9999], ["Si", 0.836, 0.6714, 0.9981], ["Si", 0.8259, 0.1699, 0.9991], ["C", 0.1689, 0.6713, 0.0143], ["C", 0.3345, 0.0049, 0.0146], ["C", 0.1663, 0.1688, 0.0141], ["C", 0.3336, 0.5032, 0.0139], ["C", 0.4996, 0.838, 0.0122], ["C", 0.4996, 0.3361, 0.014], ["C", 0.6689, 0.6694, 0.0135], ["C", 0.8294, 0.003, 0.0134], ["C", 0.6647, 0.172, 0.0147], ["C", 0.8353, 0.5055, 0.0133], ["C", 0.9999, 0.8374, 0.013], ["C", 0.9981, 0.3352, 0.0136], ["Si", 0.1673, 0.6675, 0.0557], ["Si", 0.3336, 0.0009, 0.056], ["Si", 0.1665, 0.1667, 0.0558], ["Si", 0.3332, 0.5007, 0.0558], ["Si", 0.5001, 0.8345, 0.0549], ["Si", 0.4999, 0.3335, 0.0559], ["Si", 0.6677, 0.6674, 0.0556], ["Si", 0.8323, 0.0004, 0.0552], ["Si", 0.6664, 0.1674, 0.0559], ["Si", 0.8338, 0.5013, 0.0554], ["Si", 0.9996, 0.8336, 0.0552], ["Si", 0.9994, 0.3333, 0.0555], ["C", 0.1667, 0.5, 0.0696], ["C", 0.3333, 0.8333, 0.0696], ["C", 0.1667, 1.0, 0.0696], ["C", 0.3333, 0.3333, 0.0696], ["C", 0.5, 0.6667, 0.0696], ["C", 0.5, 0.1667, 0.0696], ["C", 0.6667, 0.5, 0.0696], ["C", 0.8333, 0.8333, 0.0696], ["C", 0.6667, 1.0, 0.0696], ["C", 0.8333, 0.3333, 0.0696], ["C", 0.0, 0.6667, 0.0696], ["C", 0.0, 0.1667, 0.0696], ["Si", 0.1667, 0.5, 0.1116], ["Si", 0.3333, 0.8333, 0.1116], ["Si", 0.1667, 1.0, 0.1116], ["Si", 0.3333, 0.3333, 0.1116], ["Si", 0.5, 0.6667, 0.1116], ["Si", 0.5, 0.1667, 0.1116], ["Si", 0.6667, 0.5, 0.1116], ["Si", 0.8333, 0.8333, 0.1116], ["Si", 0.6667, 1.0, 0.1116], ["Si", 0.8333, 0.3333, 0.1116], ["Si", 0.0, 0.6667, 0.1116], ["Si", 0.0, 0.1667, 0.1116], ["C", 0.1667, 0.6667, 0.1256], ["C", 0.3333, 0.0, 0.1256], ["C", 0.1667, 0.1667, 0.1256], ["C", 0.3333, 0.5, 0.1256], ["C", 0.5, 0.8333, 0.1256], ["C", 0.5, 0.3333, 0.1256], ["C", 0.6667, 0.6667, 0.1256], ["C", 0.8333, 0.0, 0.1256], ["C", 0.6667, 0.1667, 0.1256], ["C", 0.8333, 0.5, 0.1256], ["C", 0.0, 0.8333, 0.1256], ["C", 0.0, 0.3333, 0.1256], ["Si", 0.1667, 0.6667, 0.1674], ["Si", 0.3333, 0.0, 0.1674], ["Si", 0.1667, 0.1667, 0.1674], ["Si", 0.3333, 0.5, 0.1674], ["Si", 0.5, 0.8333, 0.1674], ["Si", 0.5, 0.3333, 0.1674], ["Si", 0.6667, 0.6667, 0.1674], ["Si", 0.8333, 0.0, 0.1674], ["Si", 0.6667, 0.1667, 0.1674], ["Si", 0.8333, 0.5, 0.1674], ["Si", 0.0, 0.8333, 0.1674], ["Si", 0.0, 0.3333, 0.1674], ["C", 1.0, 0.5, 0.1812], ["C", 0.1667, 0.8333, 0.1812], ["C", 0.0, 0.0, 0.1812], ["C", 0.1667, 0.3333, 0.1812], ["C", 0.3333, 0.6667, 0.1812], ["C", 0.3333, 0.1667, 0.1812], ["C", 0.5, 0.5, 0.1812], ["C", 0.6667, 0.8333, 0.1812], ["C", 0.5, 1.0, 0.1812], ["C", 0.6667, 0.3333, 0.1812], ["C", 0.8333, 0.6667, 0.1812], ["C", 0.8333, 0.1667, 0.1812], ["Si", 1.0, 0.5, 0.2232], ["Si", 0.1667, 0.8333, 0.2232], ["Si", 0.0, 0.0, 0.2232], ["Si", 0.1667, 0.3333, 0.2232], ["Si", 0.3333, 0.6667, 0.2232], ["Si", 0.3333, 0.1667, 0.2232], ["Si", 0.5, 0.5, 0.2232], ["Si", 0.6667, 0.8333, 0.2232], ["Si", 0.5, 1.0, 0.2232], ["Si", 0.6667, 0.3333, 0.2232], ["Si", 0.8333, 0.6667, 0.2232], ["Si", 0.8333, 0.1667, 0.2232], ["C", 0.1667, 0.6667, 0.2372], ["C", 0.3333, 0.0, 0.2372], ["C", 0.1667, 0.1667, 0.2372], ["C", 0.3333, 0.5, 0.2372], ["C", 0.5, 0.8333, 0.2372], ["C", 0.5, 0.3333, 0.2372], ["C", 0.6667, 0.6667, 0.2372], ["C", 0.8333, 0.0, 0.2372], ["C", 0.6667, 0.1667, 0.2372], ["C", 0.8333, 0.5, 0.2372], ["C", 0.0, 0.8333, 0.2372], ["C", 0.0, 0.3333, 0.2372], ["H", 0.1667, 0.6667, 0.2609], ["H", 0.3333, 0.0, 0.2609], ["H", 0.1667, 0.1667, 0.2609], ["H", 0.3333, 0.5, 0.2609], ["H", 0.5, 0.8333, 0.2609], ["H", 0.5, 0.3333, 0.2609], ["H", 0.6667, 0.6667, 0.2609], ["H", 0.8333, 0.0, 0.2609], ["H", 0.6667, 0.1667, 0.2609], ["H", 0.8333, 0.5, 0.2609], ["H", 0.0, 0.8333, 0.2609], ["H", 0.0, 0.3333, 0.2609], ["N", 0.703, 0.4747, 0.8645], ["O", 0.2869, 0.9957, 0.7097], ["Ga", 0.2506, 0.6636, 0.8546], ["N", 0.977, 0.1815, 0.9038], ["Ga", 0.515, 0.4794, 0.6811], ["Al", 0.3251, 0.2439, 0.8402], ["Ga", 0.002, 0.1156, 0.8314], ["Ga", 0.8845, 0.6905, 0.6813], ["O", 0.0486, 0.9312, 0.7502], ["Al", 0.8652, 0.1724, 0.7192], ["O", 0.3552, 0.6826, 0.6444], ["N", 0.99, 0.0083, 0.9618], ["O", 0.1767, 0.8496, 0.643], ["Ga", 0.9139, 0.3704, 0.8381], ["O", 0.7341, 0.7165, 0.7476], ["O", 0.2108, 0.5538, 0.7134], ["Al", 0.7955, 0.073, 0.8825], ["N", 0.185, 0.8575, 0.9627], ["N", 0.5364, 0.4831, 0.8035], ["O", 0.3248, 0.1723, 0.6437], ["O", 0.5022, 0.502, 0.9639], ["N", 0.3495, 0.6521, 0.8205], ["Ga", 0.038, 0.8823, 0.9444], ["Al", 0.4674, 0.5743, 0.8296], ["Ga", 0.2176, 0.7209, 0.9415], ["Al", 0.6254, 0.3856, 0.8291], ["O", 0.9082, 0.778, 0.8823], ["Al", 0.6553, 0.6586, 0.9451], ["O", 0.3228, 0.6595, 0.9627], ["O", 0.7004, 0.5259, 0.697], ["O", 0.3032, 0.1918, 0.7544], ["O", 0.6745, 0.3424, 0.9636], ["O", 0.1554, 0.3341, 0.6432], ["Ga", 0.8945, 0.5491, 0.9404], ["O", 0.0056, 0.2831, 0.8197], ["O", 0.5999, 0.6082, 0.9073], ["O", 0.556, 0.05, 0.7533], ["O", 0.213, 0.8105, 0.8618], ["O", 0.6804, 0.9479, 0.9081], ["Al", 0.6776, 0.181, 0.7775], ["O", 0.9873, 0.1505, 0.6931], ["O", 0.4463, 0.7024, 0.7531], ["N", 0.0638, 0.7159, 0.6985], ["O", 0.3661, 0.8635, 0.9166], ["O", 0.8298, 0.3863, 0.916], ["Ga", 0.7088, 0.66, 0.7894], ["N", 0.1674, 0.9881, 0.9102], ["Al", 0.0842, 0.8078, 0.887], ["Al", 0.3779, 0.3658, 0.7763], ["Al", 0.8681, 0.4975, 0.7797], ["O", 0.8371, 0.6765, 0.6433], ["O", 0.7729, 0.3576, 0.8127], ["Al", 0.0329, 0.5382, 0.7136], ["O", 0.5083, 0.0042, 0.6436], ["O", 0.5478, 0.2279, 0.7088], ["Ga", 0.1414, 0.8407, 0.7332], ["N", 0.3165, 0.3202, 0.6948], ["Al", 0.4979, 0.8428, 0.8971], ["O", 0.8689, 0.8532, 0.6934], ["Al", 0.5578, 0.6502, 0.7346], ["Al", 0.0328, 0.3383, 0.7818], ["Ga", 0.3608, 0.1931, 0.7161], ["Al", 0.498, 0.7721, 0.6694], ["Ga", 0.3304, 0.3378, 0.9495], ["O", 0.376, 0.6517, 0.8871], ["O", 0.01, 0.4946, 0.6443], ["Al", 0.342, 0.7313, 0.7276], ["N", 0.4701, 0.2003, 0.8403], ["Ga", 0.2614, 0.614, 0.783], ["O", 0.8706, 0.2355, 0.76], ["Al", 0.6564, 0.1862, 0.9441], ["Ga", 0.267, 0.4171, 0.7257], ["Ga", 0.2527, 0.8435, 0.6774], ["Ga", 0.9904, 0.3304, 0.6622], ["Al", 0.1439, 0.0905, 0.7753], ["O", 0.0214, 0.0258, 0.6437], ["N", 0.8341, 0.6738, 0.9574], ["O", 0.9768, 0.0571, 0.7913], ["O", 0.3807, 0.4254, 0.8551], ["Ga", 0.3521, 0.0273, 0.9326], ["O", 0.6709, 0.3201, 0.6447], ["O", 0.864, 0.6432, 0.7954], ["O", 0.9001, 0.52, 0.7396], ["N", 0.5415, 0.1616, 0.9071], ["Ga", 0.9053, 0.0979, 0.9428], ["O", 0.4668, 0.4633, 0.7414], ["Al", 0.4181, 0.5091, 0.8907], ["N", 0.8376, 0.1579, 0.6448], ["O", 0.0589, 0.6685, 0.9147], ["Ga", 0.4735, 0.0685, 0.866], ["O", 0.6998, 0.8278, 0.7982], ["O", 0.1705, 0.3337, 0.9645], ["O", 0.6778, 0.3457, 0.7655], ["O", 0.5012, 0.0405, 0.9635], ["O", 0.5386, 0.9328, 0.8597], ["O", 0.0624, 0.4843, 0.8654], ["O", 0.9359, 0.3572, 0.7006], ["O", 0.3077, 0.3395, 0.9096], ["Ga", 0.8596, 0.9972, 0.6662], ["Ga", 0.7006, 0.4019, 0.726], ["Al", 0.8767, 0.8772, 0.7318], ["O", 0.0409, 0.5068, 0.7895], ["Al", 0.687, 0.3297, 0.8879], ["N", 0.4211, 0.8556, 0.6963], ["O", 0.6691, 0.8499, 0.6469], ["O", 0.6961, 0.1, 0.6982], ["O", 0.2528, 0.2194, 0.8041], ["O", 0.2285, 0.7523, 0.7538], ["Al", 0.6487, 0.8928, 0.8315], ["Al", 0.7299, 0.6539, 0.8739], ["Al", 0.79, 0.9986, 0.7791], ["O", 0.0179, 0.5214, 0.9643], ["O", 0.818, 0.9991, 0.7402], ["O", 0.8257, 0.0039, 0.8498], ["O", 0.6211, 0.7109, 0.8503], ["O", 0.6962, 0.057, 0.8031], ["N", 0.8044, 0.1682, 0.9617], ["N", 0.2154, 0.403, 0.7668], ["Al", 0.5235, 0.0434, 0.716], ["O", 0.5247, 0.6566, 0.6959], ["O", 0.6565, 0.8053, 0.9627], ["Ga", 0.9747, 0.3601, 0.8975], ["O", 0.7949, 0.2409, 0.8701], ["Ga", 0.1889, 0.1995, 0.6633], ["Ga", 0.6709, 0.1608, 0.66], ["Ga", 0.1392, 0.1445, 0.898], ["O", 0.5038, 0.5086, 0.6429], ["O", 0.3404, 0.1789, 0.9632], ["O", 0.1486, 0.1394, 0.8565]]}, "structure_after_r2scan": {"lattice_angstrom": [[9.228, 5.328, 0.0], [-9.228, 5.328, 0.0], [0.0, 0.0, 45.123]], "sites_fractional": [["Si", 0.0007, 0.4997, 0.6079], ["Si", 0.1691, 0.8335, 0.6075], ["Si", 0.0044, 0.9995, 0.6062], ["Si", 0.1658, 0.3332, 0.6059], ["Si", 0.3347, 0.6661, 0.6083], ["Si", 0.3333, 0.166, 0.608], ["Si", 0.5006, 0.4977, 0.6076], ["Si", 0.6648, 0.831, 0.6083], ["Si", 0.4991, 0.998, 0.6072], ["Si", 0.6681, 0.33, 0.6086], ["Si", 0.8339, 0.665, 0.6077], ["Si", 0.8338, 0.1615, 0.6063], ["C", 0.168, 0.6657, 0.5941], ["C", 0.3345, 0.0004, 0.5936], ["C", 0.1679, 0.1673, 0.593], ["C", 0.3336, 0.4991, 0.5939], ["C", 0.5006, 0.832, 0.5938], ["C", 0.5018, 0.3317, 0.5943], ["C", 0.6667, 0.6664, 0.5942], ["C", 0.8335, 0.9947, 0.5938], ["C", 0.6675, 0.164, 0.5933], ["C", 0.8334, 0.4983, 0.5941], ["C", 0.0015, 0.8322, 0.5936], ["C", 0.9991, 0.332, 0.593], ["Si", 0.1669, 0.6664, 0.552], ["Si", 0.3337, 0.0003, 0.5518], ["Si", 0.1671, 0.1668, 0.5513], ["Si", 0.3332, 0.4999, 0.5518], ["Si", 0.5002, 0.8329, 0.5518], ["Si", 0.5005, 0.3329, 0.5521], ["Si", 0.6666, 0.6669, 0.552], ["Si", 0.8328, 0.9983, 0.5515], ["Si", 0.6666, 0.1664, 0.5516], ["Si", 0.8331, 0.4994, 0.552], ["Si", 0.0002, 0.833, 0.5517], ["Si", 0.9996, 0.3333, 0.5514], ["C", 0.1667, 0.5, 0.5377], ["C", 0.3333, 0.8333, 0.5377], ["C", 0.1667, 1.0, 0.5377], ["C", 0.3333, 0.3333, 0.5377], ["C", 0.5, 0.6667, 0.5377], ["C", 0.5, 0.1667, 0.5377], ["C", 0.6667, 0.5, 0.5377], ["C", 0.8333, 0.8333, 0.5377], ["C", 0.6667, 1.0, 0.5377], ["C", 0.8333, 0.3333, 0.5377], ["C", 0.0, 0.6667, 0.5377], ["C", 0.0, 0.1667, 0.5377], ["Si", 0.1667, 0.5, 0.4957], ["Si", 0.3333, 0.8333, 0.4957], ["Si", 0.1667, 1.0, 0.4957], ["Si", 0.3333, 0.3333, 0.4957], ["Si", 0.5, 0.6667, 0.4957], ["Si", 0.5, 0.1667, 0.4957], ["Si", 0.6667, 0.5, 0.4957], ["Si", 0.8333, 0.8333, 0.4957], ["Si", 0.6667, 1.0, 0.4957], ["Si", 0.8333, 0.3333, 0.4957], ["Si", 0.0, 0.6667, 0.4957], ["Si", 0.0, 0.1667, 0.4957], ["C", 0.1667, 0.6667, 0.4817], ["C", 0.3333, 0.0, 0.4817], ["C", 0.1667, 0.1667, 0.4817], ["C", 0.3333, 0.5, 0.4817], ["C", 0.5, 0.8333, 0.4817], ["C", 0.5, 0.3333, 0.4817], ["C", 0.6667, 0.6667, 0.4817], ["C", 0.8333, 0.0, 0.4817], ["C", 0.6667, 0.1667, 0.4817], ["C", 0.8333, 0.5, 0.4817], ["C", 0.0, 0.8333, 0.4817], ["C", 0.0, 0.3333, 0.4817], ["Si", 0.1667, 0.6667, 0.4399], ["Si", 0.3333, 0.0, 0.4399], ["Si", 0.1667, 0.1667, 0.4399], ["Si", 0.3333, 0.5, 0.4399], ["Si", 0.5, 0.8333, 0.4399], ["Si", 0.5, 0.3333, 0.4399], ["Si", 0.6667, 0.6667, 0.4399], ["Si", 0.8333, 0.0, 0.4399], ["Si", 0.6667, 0.1667, 0.4399], ["Si", 0.8333, 0.5, 0.4399], ["Si", 0.0, 0.8333, 0.4399], ["Si", 0.0, 0.3333, 0.4399], ["C", 1.0, 0.5, 0.4261], ["C", 0.1667, 0.8333, 0.4261], ["C", 0.0, 0.0, 0.4261], ["C", 0.1667, 0.3333, 0.4261], ["C", 0.3333, 0.6667, 0.4261], ["C", 0.3333, 0.1667, 0.4261], ["C", 0.5, 0.5, 0.4261], ["C", 0.6667, 0.8333, 0.4261], ["C", 0.5, 1.0, 0.4261], ["C", 0.6667, 0.3333, 0.4261], ["C", 0.8333, 0.6667, 0.4261], ["C", 0.8333, 0.1667, 0.4261], ["Si", 1.0, 0.5, 0.3841], ["Si", 0.1667, 0.8333, 0.3841], ["Si", 0.0, 0.0, 0.3841], ["Si", 0.1667, 0.3333, 0.3841], ["Si", 0.3333, 0.6667, 0.3841], ["Si", 0.3333, 0.1667, 0.3841], ["Si", 0.5, 0.5, 0.3841], ["Si", 0.6667, 0.8333, 0.3841], ["Si", 0.5, 1.0, 0.3841], ["Si", 0.6667, 0.3333, 0.3841], ["Si", 0.8333, 0.6667, 0.3841], ["Si", 0.8333, 0.1667, 0.3841], ["C", 0.1667, 0.6667, 0.3701], ["C", 0.3333, 0.0, 0.3701], ["C", 0.1667, 0.1667, 0.3701], ["C", 0.3333, 0.5, 0.3701], ["C", 0.5, 0.8333, 0.3701], ["C", 0.5, 0.3333, 0.3701], ["C", 0.6667, 0.6667, 0.3701], ["C", 0.8333, 0.0, 0.3701], ["C", 0.6667, 0.1667, 0.3701], ["C", 0.8333, 0.5, 0.3701], ["C", 0.0, 0.8333, 0.3701], ["C", 0.0, 0.3333, 0.3701], ["H", 0.1667, 0.6667, 0.3464], ["H", 0.3333, 0.0, 0.3464], ["H", 0.1667, 0.1667, 0.3464], ["H", 0.3333, 0.5, 0.3464], ["H", 0.5, 0.8333, 0.3464], ["H", 0.5, 0.3333, 0.3464], ["H", 0.6667, 0.6667, 0.3464], ["H", 0.8333, 0.0, 0.3464], ["H", 0.6667, 0.1667, 0.3464], ["H", 0.8333, 0.5, 0.3464], ["H", 0.0, 0.8333, 0.3464], ["H", 0.0, 0.3333, 0.3464], ["Si", 0.0032, 0.5023, 0.0006], ["Si", 0.1697, 0.8371, 0.0005], ["Si", 0.9942, 0.002, 0.9985], ["Si", 0.1635, 0.3334, 0.0004], ["Si", 0.3311, 0.6658, 0.9991], ["Si", 0.3313, 0.1651, 0.0007], ["Si", 0.4983, 0.4998, 0.0018], ["Si", 0.6638, 0.8303, 0.9986], ["Si", 0.4984, 0.0055, 1.0], ["Si", 0.6671, 0.3358, 0.0002], ["Si", 0.8346, 0.6676, 0.9983], ["Si", 0.8246, 0.1653, 0.9983], ["C", 0.1677, 0.6687, 0.0144], ["C", 0.3331, 0.002, 0.0148], ["C", 0.1644, 0.166, 0.0137], ["C", 0.3325, 0.5008, 0.0141], ["C", 0.4992, 0.8353, 0.0121], ["C", 0.4987, 0.3334, 0.0139], ["C", 0.6671, 0.6659, 0.0134], ["C", 0.8284, 0.9998, 0.0131], ["C", 0.6642, 0.1693, 0.0145], ["C", 0.8343, 0.5024, 0.0133], ["C", 0.999, 0.835, 0.0127], ["C", 0.9964, 0.332, 0.0132], ["Si", 0.1671, 0.6671, 0.0558], ["Si", 0.3333, 0.0004, 0.0562], ["Si", 0.1659, 0.166, 0.0556], ["Si", 0.333, 0.5002, 0.0559], ["Si", 0.5001, 0.834, 0.055], ["Si", 0.4996, 0.3329, 0.0559], ["Si", 0.6673, 0.6667, 0.0556], ["Si", 0.8323, 0.0, 0.0551], ["Si", 0.6665, 0.167, 0.0558], ["Si", 0.8336, 0.5008, 0.0555], ["Si", 0.9994, 0.8333, 0.0552], ["Si", 0.999, 0.3325, 0.0554], ["C", 0.1667, 0.5, 0.0696], ["C", 0.3333, 0.8333, 0.0696], ["C", 0.1667, 1.0, 0.0696], ["C", 0.3333, 0.3333, 0.0696], ["C", 0.5, 0.6667, 0.0696], ["C", 0.5, 0.1667, 0.0696], ["C", 0.6667, 0.5, 0.0696], ["C", 0.8333, 0.8333, 0.0696], ["C", 0.6667, 1.0, 0.0696], ["C", 0.8333, 0.3333, 0.0696], ["C", 0.0, 0.6667, 0.0696], ["C", 0.0, 0.1667, 0.0696], ["Si", 0.1667, 0.5, 0.1116], ["Si", 0.3333, 0.8333, 0.1116], ["Si", 0.1667, 1.0, 0.1116], ["Si", 0.3333, 0.3333, 0.1116], ["Si", 0.5, 0.6667, 0.1116], ["Si", 0.5, 0.1667, 0.1116], ["Si", 0.6667, 0.5, 0.1116], ["Si", 0.8333, 0.8333, 0.1116], ["Si", 0.6667, 1.0, 0.1116], ["Si", 0.8333, 0.3333, 0.1116], ["Si", 0.0, 0.6667, 0.1116], ["Si", 0.0, 0.1667, 0.1116], ["C", 0.1667, 0.6667, 0.1256], ["C", 0.3333, 0.0, 0.1256], ["C", 0.1667, 0.1667, 0.1256], ["C", 0.3333, 0.5, 0.1256], ["C", 0.5, 0.8333, 0.1256], ["C", 0.5, 0.3333, 0.1256], ["C", 0.6667, 0.6667, 0.1256], ["C", 0.8333, 0.0, 0.1256], ["C", 0.6667, 0.1667, 0.1256], ["C", 0.8333, 0.5, 0.1256], ["C", 0.0, 0.8333, 0.1256], ["C", 0.0, 0.3333, 0.1256], ["Si", 0.1667, 0.6667, 0.1674], ["Si", 0.3333, 0.0, 0.1674], ["Si", 0.1667, 0.1667, 0.1674], ["Si", 0.3333, 0.5, 0.1674], ["Si", 0.5, 0.8333, 0.1674], ["Si", 0.5, 0.3333, 0.1674], ["Si", 0.6667, 0.6667, 0.1674], ["Si", 0.8333, 0.0, 0.1674], ["Si", 0.6667, 0.1667, 0.1674], ["Si", 0.8333, 0.5, 0.1674], ["Si", 0.0, 0.8333, 0.1674], ["Si", 0.0, 0.3333, 0.1674], ["C", 1.0, 0.5, 0.1812], ["C", 0.1667, 0.8333, 0.1812], ["C", 0.0, 0.0, 0.1812], ["C", 0.1667, 0.3333, 0.1812], ["C", 0.3333, 0.6667, 0.1812], ["C", 0.3333, 0.1667, 0.1812], ["C", 0.5, 0.5, 0.1812], ["C", 0.6667, 0.8333, 0.1812], ["C", 0.5, 1.0, 0.1812], ["C", 0.6667, 0.3333, 0.1812], ["C", 0.8333, 0.6667, 0.1812], ["C", 0.8333, 0.1667, 0.1812], ["Si", 1.0, 0.5, 0.2232], ["Si", 0.1667, 0.8333, 0.2232], ["Si", 0.0, 0.0, 0.2232], ["Si", 0.1667, 0.3333, 0.2232], ["Si", 0.3333, 0.6667, 0.2232], ["Si", 0.3333, 0.1667, 0.2232], ["Si", 0.5, 0.5, 0.2232], ["Si", 0.6667, 0.8333, 0.2232], ["Si", 0.5, 1.0, 0.2232], ["Si", 0.6667, 0.3333, 0.2232], ["Si", 0.8333, 0.6667, 0.2232], ["Si", 0.8333, 0.1667, 0.2232], ["C", 0.1667, 0.6667, 0.2372], ["C", 0.3333, 0.0, 0.2372], ["C", 0.1667, 0.1667, 0.2372], ["C", 0.3333, 0.5, 0.2372], ["C", 0.5, 0.8333, 0.2372], ["C", 0.5, 0.3333, 0.2372], ["C", 0.6667, 0.6667, 0.2372], ["C", 0.8333, 0.0, 0.2372], ["C", 0.6667, 0.1667, 0.2372], ["C", 0.8333, 0.5, 0.2372], ["C", 0.0, 0.8333, 0.2372], ["C", 0.0, 0.3333, 0.2372], ["H", 0.1667, 0.6667, 0.2609], ["H", 0.3333, 0.0, 0.2609], ["H", 0.1667, 0.1667, 0.2609], ["H", 0.3333, 0.5, 0.2609], ["H", 0.5, 0.8333, 0.2609], ["H", 0.5, 0.3333, 0.2609], ["H", 0.6667, 0.6667, 0.2609], ["H", 0.8333, 0.0, 0.2609], ["H", 0.6667, 0.1667, 0.2609], ["H", 0.8333, 0.5, 0.2609], ["H", 0.0, 0.8333, 0.2609], ["H", 0.0, 0.3333, 0.2609], ["N", 0.6954, 0.4558, 0.8638], ["O", 0.2476, 0.9733, 0.7071], ["Ga", 0.2399, 0.6409, 0.8556], ["N", 0.9579, 0.1557, 0.9032], ["Ga", 0.5001, 0.4625, 0.6807], ["Al", 0.3136, 0.2208, 0.841], ["Ga", 0.9925, 0.0977, 0.8321], ["Ga", 0.8712, 0.6681, 0.6809], ["O", 0.031, 0.9064, 0.7513], ["Al", 0.8619, 0.153, 0.719], ["O", 0.3482, 0.6756, 0.6444], ["N", 0.9807, 0.9975, 0.9604], ["O", 0.1685, 0.8406, 0.6431], ["Ga", 0.9036, 0.3534, 0.8388], ["O", 0.7205, 0.6944, 0.7474], ["O", 0.2033, 0.5402, 0.7151], ["Al", 0.777, 0.0522, 0.8811], ["N", 0.1823, 0.8506, 0.9625], ["N", 0.5256, 0.461, 0.8035], ["O", 0.3188, 0.1674, 0.644], ["O", 0.499, 0.4962, 0.9638], ["N", 0.3381, 0.6291, 0.8212], ["Ga", 0.0288, 0.8674, 0.9446], ["Al", 0.4568, 0.5519, 0.8298], ["Ga", 0.2069, 0.7059, 0.9423], ["Al", 0.6133, 0.3629, 0.829], ["O", 0.902, 0.7602, 0.8809], ["Al", 0.6519, 0.6489, 0.9452], ["O", 0.3223, 0.6561, 0.9631], ["O", 0.6836, 0.5026, 0.6969], ["O", 0.2863, 0.171, 0.7535], ["O", 0.6759, 0.3395, 0.9636], ["O", 0.1501, 0.3254, 0.6435], ["Ga", 0.8844, 0.5333, 0.9409], ["O", 0.9957, 0.2653, 0.8207], ["O", 0.5951, 0.5929, 0.9072], ["O", 0.5491, 0.0285, 0.7537], ["O", 0.2096, 0.7938, 0.8622], ["O", 0.6796, 0.9283, 0.9097], ["Al", 0.6682, 0.1601, 0.7783], ["O", 0.9803, 0.1205, 0.6946], ["O", 0.4327, 0.6835, 0.754], ["N", 0.0487, 0.6914, 0.6984], ["O", 0.3606, 0.8488, 0.917], ["O", 0.8225, 0.3723, 0.9159], ["Ga", 0.6983, 0.6379, 0.7891], ["N", 0.1593, 0.9721, 0.9101], ["Al", 0.0785, 0.7929, 0.8871], ["Al", 0.366, 0.3432, 0.7764], ["Al", 0.8565, 0.4731, 0.7792], ["O", 0.8293, 0.6664, 0.6431], ["O", 0.7621, 0.3344, 0.8124], ["Al", 0.0227, 0.5173, 0.7136], ["O", 0.5045, 0.9975, 0.6438], ["O", 0.5291, 0.2019, 0.7096], ["Ga", 0.1221, 0.818, 0.7326], ["N", 0.3051, 0.3053, 0.6949], ["Al", 0.4911, 0.823, 0.8988], ["O", 0.8549, 0.8292, 0.6933], ["Al", 0.5441, 0.6316, 0.7349], ["Al", 0.022, 0.3159, 0.7825], ["Ga", 0.3415, 0.1689, 0.7149], ["Al", 0.4893, 0.7605, 0.6695], ["Ga", 0.3248, 0.3291, 0.9497], ["O", 0.3707, 0.6337, 0.8876], ["O", 0.0035, 0.4898, 0.6441], ["Al", 0.3318, 0.7192, 0.7286], ["N", 0.4598, 0.1785, 0.8414], ["Ga", 0.2524, 0.5901, 0.7835], ["O", 0.8606, 0.2128, 0.7605], ["Al", 0.6497, 0.1792, 0.9447], ["Ga", 0.2555, 0.3988, 0.7262], ["Ga", 0.24, 0.8313, 0.6776], ["Ga", 0.9861, 0.326, 0.6605], ["Al", 0.1316, 0.0668, 0.7755], ["O", 0.014, 0.0149, 0.6435], ["N", 0.8319, 0.6663, 0.9571], ["O", 0.9684, 0.0426, 0.7917], ["O", 0.3731, 0.4047, 0.8554], ["Ga", 0.3417, 0.0107, 0.9341], ["O", 0.6687, 0.3129, 0.6449], ["O", 0.8527, 0.6193, 0.7946], ["O", 0.8833, 0.4899, 0.7388], ["N", 0.5353, 0.1472, 0.9076], ["Ga", 0.8532, 0.042, 0.941], ["O", 0.4549, 0.4457, 0.7421], ["Al", 0.4116, 0.4895, 0.8909], ["N", 0.8347, 0.1497, 0.6451], ["O", 0.051, 0.6561, 0.9151], ["Ga", 0.4627, 0.0485, 0.8681], ["O", 0.6925, 0.8073, 0.798], ["O", 0.1717, 0.3352, 0.9644], ["O", 0.6636, 0.3221, 0.7656], ["O", 0.4952, 0.0346, 0.9638], ["O", 0.5451, 0.9218, 0.8622], ["O", 0.0517, 0.464, 0.8665], ["O", 0.9414, 0.3378, 0.7003], ["O", 0.2978, 0.3228, 0.9098], ["Ga", 0.8526, 0.9809, 0.666], ["Ga", 0.6816, 0.3798, 0.7263], ["Al", 0.8629, 0.8554, 0.7314], ["O", 0.03, 0.4852, 0.789], ["Al", 0.6796, 0.3132, 0.8878], ["N", 0.411, 0.8446, 0.6971], ["O", 0.6624, 0.8416, 0.6472], ["O", 0.6941, 0.0904, 0.6984], ["O", 0.246, 0.1942, 0.8043], ["O", 0.2169, 0.7408, 0.7538], ["Al", 0.6416, 0.8706, 0.8315], ["Al", 0.7236, 0.6354, 0.8734], ["Al", 0.7805, 0.9796, 0.7792], ["O", 0.0164, 0.5177, 0.9643], ["O", 0.8052, 0.9773, 0.7403], ["O", 0.8162, 0.9819, 0.8496], ["O", 0.6121, 0.6897, 0.8499], ["O", 0.6849, 0.0341, 0.8036], ["N", 0.7941, 0.1526, 0.9608], ["N", 0.2052, 0.3835, 0.7675], ["Al", 0.5252, 0.0287, 0.7165], ["O", 0.5111, 0.6415, 0.6964], ["O", 0.6604, 0.8024, 0.9624], ["Ga", 0.9634, 0.3358, 0.8989], ["O", 0.7822, 0.2229, 0.87], ["Ga", 0.1764, 0.1849, 0.6635], ["Ga", 0.6677, 0.1517, 0.6596], ["Ga", 0.1229, 0.1248, 0.8993], ["O", 0.4991, 0.5047, 0.6432], ["O", 0.3364, 0.172, 0.9633], ["O", 0.138, 0.1212, 0.8572]]}, "definitions": "The barrier for holes is the channel's valence edge less the insulator's, and that for electrons is the insulator's conduction edge less the channel's. By our own rule, the glass's valence edge passes over one filled level for every 20 anions, which in oxides usually puts it 0.2 to 0.7 eV under the highest, and with nitrogen can put it further. Its conduction edge passes over up to as many empty levels that are spread over fewer than ten atoms.", "run_times": ["r²SCAN and HSE06 on the channel's crystal (8 atoms): 8 s on 16 vCPUs (Intel Xeon).", "melt, quench and vibrations of the glass with PET-MAD, 6 runs (128 atoms): 2,276 to 3,330 s each on 4 vCPUs (AMD EPYC).", "r²SCAN relaxation of the glass in the DFT code, 6 runs (128 atoms): 139 to 602 s each on 16 vCPUs (AMD EPYC, Intel Xeon).", "levels of the glass in the DFT code, once with HSE06 and twice with dielectric-dependent PBE0, 6 runs (128 atoms): 248 to 465 s each on 16 vCPUs (AMD EPYC, Intel Xeon).", "melt and quench of the insulator on the channel with PET-MAD, 10 runs (297 atoms): 1,464 to 3,398 s each on 16 vCPUs (AMD EPYC).", "r²SCAN relaxation of the stack in the DFT code, 10 runs (393 atoms): 139 to 322 s each on 16 vCPUs (AMD EPYC, Intel Xeon)."]}